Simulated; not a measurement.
{"formula": "Ag2CuNiO4", "space_group": "P2/m", "property": "magnetic moments under pressure", "method": {"name": "r²SCAN+U (U = 2.4 eV on Ni), from cells of slightly less and more volume with the shape and atoms relaxed, at 0 K", "program": "dft", "known_error": "In our tests of r²SCAN on three strongly magnetic metals, the net moment's fall with pressure was within 12% of the measured one in two of them, but three times too small in YFe₂, and in 29 crystals whose d ln m/d ln V was 1 or more, another meta-GGA found no magnetic order in half, and typically differed by a factor of two in the rest."}, "notes": ["The remaining notes are on the crystal's structure and ground state.", "r²SCAN binds monovalent Cu in oxides too weakly against divalent Cu and the metal, by about 0.1 eV for each Cu atom in our test against measurement. So it makes Cu₂O unstable against CuO and Cu, though the real one is stable.", "r²SCAN+U can choose the wrong magnetic order, or give one to a crystal that really has none."], "caution": "Some of these results are doubtful; see the notes after them.", "values": {"log_moment_slope_with_log_volume": 0.64, "hydrostatic_bulk_modulus_GPa": 145}, "structure": {"cell": {"a": 5.134, "b": 2.954, "c": 6.346, "beta": 105.41}, "sites": [["Ag", "1a", 0, 0, 0], ["Ag", "1e", 0.5, 0.5, 0], ["Cu", "1f", 0, 0.5, 0.5], ["Ni", "1g", 0.5, 0, 0.5], ["O", "2m", 0.1159, 0, 0.3364], ["O", "2n", 0.3886, 0.5, 0.6631]], "relaxed_in": "r²SCAN+U (U = 2.4 eV on Ni)", "starting_structure": "a calculated one, made by putting other elements into a structure from the Materials Project or the Crystallography Open Database and relaxing it with the learned potential PET-OMat"}, "ground_state": {"method": "r²SCAN+U", "program": "dft", "energy_above_hull_meV_per_atom": 2, "magnetic_order": "ferrimagnetic"}, "notes_on_the_results": {"notes": ["With 2% less and more volume (steps of 0.02 in ln V), and the shape and atoms relaxed, in the same magnetic order, the pressure changes by +3.03 and −2.75 GPa, which is a bulk modulus of 145 GPa. Each 1% of volume changes a by 0.44%, b by 0.42% and c by 0.17%, and the angles too.", "The integral of the spin density's size, which is 0.48 μB per atom, changes by −1.27% when squeezed and by +1.31% when stretched, so d ln m/d ln V is 0.64. The net moment doesn't change.", "Its elastic constants didn't settle whether the structure is mechanically stable, and these results are for it with its symmetry kept.", "The remaining notes are on the crystal's structure and ground state.", "The crystal comes out as a metal with its U, which suits insulators: a U favours moments, and an order of charges or orbitals that would open a gap can be missed."]}, "run_times": {"this_property": ["r²SCAN+U relaxation in a fixed cell, 7 runs (8 atoms, 924 k-points, spin-polarised): from 16 s (3 steps) to 33 s (4 steps) on 16 vCPUs (AMD EPYC), summing to 2.9 min."]}}